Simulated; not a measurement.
{"formula": "RuZn", "space_group": "P4/nmm", "property": "plasma frequency and Fermi velocity", "method": {"name": "r²SCAN", "program": "The DFT code and BoltzTraP2 26.3.1", "known_error": "In our tests on 28 metals, its plasma frequencies missed the measured ones by 13% in the median and were mostly too high, most of all in the magnets Fe and FeSn, at 1.7 and 2.6 times the measured."}, "notes": ["BoltzTraP2 interpolated the bands from 324 irreducible k-points. The sums over the Fermi surface are at 300 K, without spin–orbit coupling. The plasma frequency is Drude's, unscreened. All electrons are taken to have one mean free path λ, which isn't calculated. Correlations that make electrons heavier are left out."], "values": {"plasma_frequency_eV": 3.39, "rms_fermi_velocity_1e5_m_per_s": 3.99, "resistivity_times_mean_free_path_1e-16_ohm_m2": 21.9, "lowest_plasma_frequency_eV": 3.25, "highest_plasma_frequency_eV": 3.45, "resistivity_times_mean_free_path_along_best_axis_1e-16_ohm_m2": 21.3, "resistivity_times_mean_free_path_along_worst_axis_1e-16_ohm_m2": 23.1}, "structure": {"origin_choice": 2, "cell": {"a": 2.832, "c": 6.733}, "sites": [["Ru", "2c", 0.25, 0.25, 0.1209], ["Zn", "2c", 0.25, 0.25, 0.6258]], "relaxed_in": "r²SCAN", "starting_structure": "a calculated one from the Open Quantum Materials Database"}, "ground_state": {"method": "r²SCAN", "program": "dft", "energy_above_hull_meV_per_atom": 44, "magnetic_order": "none"}, "notes_on_the_results": {"notes": ["The plasma frequency is 3.45 eV in the ab plane and 3.25 along c, with a root mean square of 3.39. On their own k-mesh, these sums have 0.37 states per eV and atom at the Fermi level.", "The resistivity times λ is 21.3 × 10⁻¹⁶ Ω m² in the ab plane and 23.1 along c, with a harmonic mean of 21.9."]}, "run_times": {"this_property": ["r²SCAN single point with band energies, 3 runs (4 atoms, 784 k-points): from 5 s (bands at 135 k-points) to 12 s (bands at 320 k-points) on 4 vCPUs, summing to 23 s.", "BoltzTraP2, band interpolation and Boltzmann transport, 2 runs (4 atoms, 7 bands): 21 s (135 irreducible k-points) and 21 s (324 irreducible k-points) on 4 vCPUs (AMD EPYC).", "Together these used 4.3 vCPU-minutes."]}}